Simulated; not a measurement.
{"material": "amorphous SiO₂/largely crystalline HfO₂ with an oxide layer of 50% Ho and 50% Tl", "family": "dipole layers between amorphous silica and largely crystalline hafnia", "design": {"dopant": "Ho", "codopant": "Tl", "share": 50}, "added_cations_1e14_per_cm2": {"Ho": 3.63, "Tl": 3.63}, "method": "Learned potentials made this structure. NEP89 quenched the two films, and PET-MAD relaxed them, and then, with every mass set to 25 u, melted the middle of the stack at 5000 K, held it at 3200 K for 4.5 ps, cooled it to 1400 K in 9 ps and then to 100 K, and relaxed it. r²SCAN in our DFT code at 500 eV (PAW, Γ point, dipole correction) then relaxed it for up to 12 steps, towards 0.12 eV/Å. Atoms tagged 0 stayed where the potentials put them, and those tagged 2 moved as one body. The undoped stacks' and crystalline oxides' values were calculated beforehand in our DFT code, with the same PAW files. A threshold shift is the vacuum step of a blank, which is the same stack with a layer of HfO₂, less this stack's. The learned potential is poor for open 4f shells, so it melted Y in place of Ho, and only the DFT relaxation tells the two apart. There Ho is trivalent, with its 4f electrons held in the core, so their levels are left out of the gap.", "check_against_measurements": "This method missed its check: for six elements, differences between mean shifts were 0.32 V off, where 0.25 was allowed and predicting no change gives 0.44. That supports a large change's direction, and not its size. The other quantities are unchecked. No measured shift was compared for Ho. No measured shift was compared for Tl.", "limits": "There is no silicon channel, gate metal or fixed charge, and the layer was put at the interface by hand. The potentials have no explicit long-range electrostatics. PET-MAD's energies favour large dipoles more than r²SCAN's do, so it probably exaggerates differences between layers. The slab's free faces can set its gap. The melt's height is fixed by an assumed volume for each oxide, which the added thickness mostly repeats.", "note": "This is one small glass. Its step scatters from glass to glass by 0.6 to 1.2 V, depending on the layer, so only the mean of many is a prediction. A state's shares are as our DFT code divides it among the atoms, and another division would give other shares.", "caution": "Some of these results are doubtful; see the notes after them.", "zero_of_the_shifts": "The blank only adds HfO₂ to HfO₂, which should shift nothing, yet its vacuum step lies 0.26 ± 0.05 V from that of the stack with no layer, for an unknown cause. So the zero of these shifts is unsure by about that much, and those from the blank were mostly more negative than the measured ones.", "threshold_shift_of_all_cells_V": {"mean": -0.807, "standard_error": 0.076, "cells": 126, "mean_from_the_stack_with_no_layer": -0.536}, "r2SCAN": {"vacuum_step_hafnia_less_silica_eV": -1.447, "slab_gap_eV": 3.638, "highest_filled_state_shares": {"O": 0.92, "Si": 0.03, "Hf": 0.0, "Ho": 0.02, "Tl": 0.03}, "lowest_empty_state_shares": {"O": 0.45, "Si": 0.0, "Hf": 0.38, "Ho": 0.01, "Tl": 0.16}, "threshold_shift_V": -0.414, "largest_force_left_eV_per_angstrom": 0.366, "dopants": {"Ho": {"effective_coordination_number": 4.61, "oxygen_bond_angstrom": 2.197, "share_of_its_oxygens_on_Si": 0.62, "share_of_its_oxygens_on_Hf": 0.38}, "Tl": {"effective_coordination_number": 3.81, "oxygen_bond_angstrom": 2.702, "share_of_its_oxygens_on_Si": 0.64, "share_of_its_oxygens_on_Hf": 0.43}}, "Si_O_Si_bridges": 43, "oxygens_on_one_Si": 11, "O_O_bonds": 0}, "structure_from_the_learned_potentials": {"cell_angstrom": [10.5, 10.5, 29.0], "elements": "O O O O Si O Si O O O O O Si O O Si Si Si O Si Si O O O Si O Si O O Si O O O Si O O O O O Si Si O O Si O O O O O Si Si O O O O O O Si Si O Si O O O Si Si O O Si O O Si O Hf Hf O O O O O O O O O O O O Hf O O Hf Hf O O O Hf Hf O O Hf O Hf Hf O Hf Hf Hf Hf O O Hf O Hf O O O O O O O O O O Hf O O O O Hf Hf Hf Hf O O O O Hf O Hf O O Hf O O Ho Ho Tl O O Tl O Tl O O O O Ho O Tl Ho", "tags": "0100111100100001010001101111000100100000111011001000101111110001101011012121122222111221122212221112111211211122221211112111212221121222222121111111111111111111", "positions_angstrom": [[7.958, 3.794, 7.67], [6.146, 8.718, 10.107], [5.118, 6.359, 5.37], [9.864, 5.05, 6.119], [2.89, 9.716, 9.626], [0.892, 2.846, 9.869], [3.556, 5.056, 10.452], [6.802, 9.246, 12.561], [9.252, 0.925, 7.822], [0.346, 1.408, 5.688], [3.288, 4.302, 11.891], [6.62, 9.999, 7.684], [1.799, 3.466, 8.633], [5.679, 4.941, 7.459], [5.818, 0.955, 5.511], [3.297, 8.669, 12.631], [1.825, 1.175, 6.366], [6.069, 8.158, 11.616], [1.164, 7.209, 6.577], [4.845, 2.131, 6.062], [5.746, 4.946, 5.826], [6.48, 3.811, 9.734], [9.242, 9.925, 13.007], [1.703, 10.051, 6.372], [1.038, 1.289, 10.342], [3.747, 9.858, 13.631], [8.712, 6.241, 12.044], [1.541, 5.215, 14.625], [5.318, 7.782, 7.7], [0.31, 5.913, 7.151], [3.46, 8.271, 6.025], [2.425, 6.19, 10.43], [8.858, 8.914, 8.851], [5.643, 9.071, 8.633], [2.791, 9.025, 11.103], [2.117, 8.838, 8.45], [7.311, 4.863, 5.361], [4.976, 3.59, 5.31], [1.847, 2.175, 7.654], [2.095, 8.552, 6.852], [8.854, 7.276, 9.281], [8.609, 7.344, 13.356], [8.606, 0.523, 10.568], [9.296, 1.217, 6.192], [0.493, 7.843, 16.908], [3.253, 3.903, 9.258], [4.357, 10.012, 8.951], [9.771, 6.56, 8.176], [7.476, 6.385, 9.252], [6.4, 3.652, 8.143], [5.002, 7.804, 6.1], [8.697, 2.614, 5.616], [9.428, 7.111, 10.809], [8.28, 0.032, 5.643], [0.343, 0.084, 9.506], [0.374, 1.193, 11.832], [5.08, 5.658, 10.407], [9.268, 10.458, 9.149], [9.266, 0.785, 12.083], [4.662, 7.816, 12.317], [6.719, 10.214, 6.047], [3.318, 1.574, 5.788], [5.481, 2.404, 7.572], [0.145, 2.317, 18.205], [8.088, 8.897, 13.541], [8.514, 4.124, 6.174], [2.569, 0.792, 10.102], [6.064, 8.851, 5.422], [6.731, 5.408, 10.411], [6.919, 6.801, 11.647], [1.253, 4.799, 7.883], [1.743, 4.053, 15.783], [6.307, 2.428, 21.866], [6.921, 9.352, 19.618], [7.772, 2.426, 23.259], [7.455, 9.078, 15.011], [8.068, 4.121, 19.402], [1.054, 5.928, 21.87], [1.054, 9.433, 21.866], [1.057, 2.431, 21.876], [9.03, 9.441, 21.669], [3.818, 7.682, 23.625], [7.895, 0.719, 19.953], [5.458, 0.681, 19.938], [0.412, 7.633, 19.89], [6.624, 4.174, 23.688], [3.781, 9.442, 21.67], [9.344, 0.786, 18.635], [2.928, 2.354, 17.995], [3.816, 4.18, 23.636], [5.194, 7.676, 22.16], [7.776, 5.925, 23.258], [8.689, 1.991, 12.963], [1.379, 7.681, 23.678], [9.032, 2.429, 21.677], [5.188, 0.678, 22.158], [4.125, 4.212, 18.054], [8.747, 9.48, 18.097], [2.789, 0.821, 19.944], [10.438, 0.681, 22.161], [5.775, 9.285, 18.0], [4.328, 7.724, 18.319], [2.079, 9.493, 19.969], [6.629, 7.676, 23.684], [1.971, 5.896, 19.867], [4.211, 0.778, 18.251], [7.776, 9.43, 23.255], [1.639, 2.519, 19.562], [4.545, 0.606, 16.282], [0.323, 0.439, 19.995], [2.526, 5.928, 23.255], [6.304, 9.428, 21.87], [2.525, 2.43, 23.264], [9.064, 4.18, 23.632], [2.958, 4.16, 19.697], [1.372, 0.678, 23.688], [0.479, 4.324, 20.022], [3.327, 4.21, 16.201], [7.987, 7.627, 19.704], [5.621, 4.203, 20.081], [9.063, 0.678, 23.634], [5.545, 7.706, 20.054], [5.586, 5.879, 18.068], [6.987, 5.838, 19.55], [6.621, 0.678, 23.684], [3.082, 9.481, 18.204], [3.814, 0.681, 23.632], [1.376, 4.182, 23.69], [10.441, 7.681, 22.157], [6.796, 2.509, 19.55], [9.646, 7.673, 18.3], [10.44, 4.178, 22.164], [4.139, 7.795, 16.229], [9.031, 5.931, 21.673], [9.068, 7.682, 23.626], [3.784, 5.926, 21.672], [2.525, 9.433, 23.254], [3.781, 2.433, 21.678], [5.188, 4.175, 22.164], [8.116, 2.184, 17.831], [6.305, 5.924, 21.873], [9.415, 3.98, 17.662], [2.953, 7.682, 19.984], [5.48, 2.621, 18.015], [2.119, 6.988, 15.843], [9.835, 3.521, 13.937], [1.903, 0.356, 15.328], [2.277, 7.683, 13.448], [0.799, 4.602, 17.027], [6.547, 2.249, 15.596], [2.908, 6.143, 18.03], [4.809, 2.224, 11.372], [1.124, 2.73, 15.077], [7.938, 4.853, 11.464], [9.992, 5.356, 12.713], [8.664, 5.976, 17.848], [5.245, 9.391, 15.263], [8.782, 3.961, 15.778], [7.204, 6.162, 15.572], [1.656, 5.819, 12.392]]}, "structure_after_r2SCAN": {"cell_angstrom": [10.5, 10.5, 29.0], "elements": "O O O O Si O Si O O O O O Si O O Si Si Si O Si Si O O O Si O Si O O Si O O O Si O O O O O Si Si O O Si O O O O O Si Si O O O O O O Si Si O Si O O O Si Si O O Si O O Si O Hf Hf O O O O O O O O O O O O Hf O O Hf Hf O O O Hf Hf O O Hf O Hf Hf O Hf Hf Hf Hf O O Hf O Hf O O O O O O O O O O Hf O O O O Hf Hf Hf Hf O O O O Hf O Hf O O Hf O O Ho Ho Tl O O Tl O Tl O O O O Ho O Tl Ho", "tags": "0100111100100001010001101111000100100000111011001000101111110001101011012121122222111221122212221112111211211122221211112111212221121222222121111111111111111111", "positions_angstrom": [[7.958, 3.794, 7.67], [6.185, 8.733, 10.11], [5.118, 6.359, 5.37], [9.864, 5.05, 6.119], [2.87, 9.778, 9.554], [0.869, 2.875, 9.86], [3.586, 5.096, 10.318], [6.792, 9.026, 12.648], [9.252, 0.925, 7.822], [0.346, 1.408, 5.688], [3.318, 4.416, 11.797], [6.62, 9.999, 7.684], [1.799, 3.466, 8.633], [5.679, 4.941, 7.459], [5.818, 0.955, 5.511], [3.333, 8.823, 12.442], [1.825, 1.175, 6.366], [6.036, 8.052, 11.566], [1.164, 7.209, 6.577], [4.845, 2.131, 6.062], [5.746, 4.946, 5.826], [6.507, 3.814, 9.736], [9.307, 9.73, 12.749], [1.703, 10.051, 6.372], [0.998, 1.318, 10.321], [3.938, 10.026, 13.293], [8.945, 6.117, 11.919], [1.839, 5.637, 14.468], [5.318, 7.782, 7.7], [0.31, 5.913, 7.151], [3.46, 8.271, 6.025], [2.46, 6.225, 10.227], [8.858, 8.914, 8.851], [5.643, 9.071, 8.633], [2.722, 9.069, 10.976], [2.117, 8.838, 8.45], [7.311, 4.863, 5.361], [4.976, 3.59, 5.31], [1.847, 2.175, 7.654], [2.095, 8.552, 6.852], [8.852, 7.29, 9.24], [8.758, 7.161, 13.212], [8.536, 0.524, 10.49], [9.296, 1.217, 6.192], [0.646, 8.204, 16.625], [3.275, 3.865, 9.214], [4.357, 10.012, 8.951], [9.771, 6.56, 8.176], [7.483, 6.406, 9.223], [6.4, 3.652, 8.143], [5.002, 7.804, 6.1], [8.697, 2.614, 5.616], [9.476, 7.121, 10.738], [8.28, 0.032, 5.643], [0.318, 0.082, 9.525], [0.277, 1.264, 11.803], [5.099, 5.679, 10.25], [9.252, 10.453, 9.12], [9.194, 0.683, 12.001], [4.572, 7.794, 12.169], [6.719, 10.214, 6.047], [3.318, 1.574, 5.788], [5.481, 2.404, 7.572], [0.293, 2.227, 17.469], [8.245, 8.702, 13.424], [8.514, 4.124, 6.174], [2.536, 0.852, 10.05], [6.064, 8.851, 5.422], [6.753, 5.42, 10.382], [6.84, 6.679, 11.62], [1.253, 4.799, 7.883], [1.925, 4.315, 15.415], [6.432, 2.385, 21.146], [6.984, 9.417, 18.963], [7.896, 2.382, 22.539], [7.781, 8.893, 14.934], [8.107, 4.14, 18.858], [1.179, 5.885, 21.15], [1.179, 9.39, 21.146], [1.182, 2.388, 21.156], [9.154, 9.398, 20.948], [3.943, 7.639, 22.905], [7.999, 0.729, 19.304], [5.56, 0.654, 19.282], [0.314, 7.558, 19.222], [6.749, 4.131, 22.968], [3.906, 9.399, 20.95], [9.411, 0.774, 17.931], [3.079, 2.325, 17.438], [3.941, 4.137, 22.916], [5.319, 7.633, 21.44], [7.901, 5.882, 22.538], [8.524, 1.768, 12.944], [1.504, 7.638, 22.958], [9.157, 2.386, 20.957], [5.313, 0.635, 21.438], [4.26, 4.197, 17.591], [8.615, 9.525, 17.473], [2.82, 0.686, 19.249], [10.563, 0.638, 21.441], [5.8, 9.382, 17.341], [4.422, 7.671, 17.701], [2.004, 9.387, 19.14], [6.754, 7.633, 22.964], [1.73, 5.843, 18.819], [4.316, 0.713, 17.642], [7.901, 9.387, 22.535], [1.727, 2.439, 18.893], [4.659, 0.7, 15.645], [0.356, 0.388, 19.282], [2.651, 5.885, 22.535], [6.428, 9.384, 21.15], [2.65, 2.386, 22.544], [9.189, 4.137, 22.912], [2.877, 4.209, 19.049], [1.497, 0.635, 22.967], [0.361, 4.229, 19.271], [3.527, 4.104, 15.702], [8.018, 7.665, 19.108], [5.631, 4.172, 19.359], [9.188, 0.635, 22.913], [5.602, 7.708, 19.362], [5.703, 5.892, 17.451], [7.074, 5.86, 18.948], [6.746, 0.635, 22.964], [3.168, 9.422, 17.464], [3.939, 0.638, 22.912], [1.5, 4.139, 22.97], [10.566, 7.638, 21.436], [6.909, 2.494, 18.883], [9.541, 7.76, 17.65], [10.565, 4.135, 21.444], [4.396, 7.831, 15.611], [9.156, 5.888, 20.952], [9.193, 7.639, 22.906], [3.908, 5.883, 20.952], [2.65, 9.39, 22.534], [3.906, 2.39, 20.958], [5.313, 4.132, 21.443], [8.251, 2.253, 17.275], [6.43, 5.881, 21.153], [9.529, 3.971, 17.232], [2.856, 7.577, 19.229], [5.592, 2.578, 17.365], [2.255, 7.517, 15.396], [9.828, 3.378, 13.551], [2.134, 0.727, 14.843], [2.2, 7.98, 13.229], [1.01, 4.721, 16.789], [5.782, 2.618, 14.763], [3.056, 6.158, 17.269], [4.713, 2.229, 11.26], [1.224, 3.091, 14.595], [8.058, 4.828, 11.374], [10.241, 5.248, 12.456], [8.737, 5.978, 17.288], [5.578, 9.416, 14.881], [8.996, 4.04, 15.338], [7.101, 5.911, 15.075], [1.78, 5.972, 12.233]]}, "notes_on_the_results": {"known_limit": "Where our DFT code holds a lanthanide's 4f shell in the core, it uses pslibrary's PAW files with an added f projector. That projector was set by agreement with VASP, so a repeat in VASP isn't wholly independent. "}, "run_times": ["melt and quench of 2 cells with the learned potential PET-MAD, 64 runs (160 atoms): 2,707 to 10,926 s each on 4 vCPUs (AMD EPYC, Intel Xeon).", "r²SCAN relaxation in our DFT code, 126 runs (160 atoms): 123 to 1,698 s each on 16 vCPUs (AMD EPYC, Intel Xeon).", "HSE06 single point in our DFT code, 4 runs (160 atoms): 469 to 783 s each on 16 vCPUs (AMD EPYC, Intel Xeon)."]}